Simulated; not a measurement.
{"formula": "S2Cl2", "space_group": "Fdd2", "property": "refractive index and optical absorption", "method": {"name": "r²SCAN+rVV10 by independent particles, moved to HSE06's gap, without excitons, local fields, phonons or spin–orbit coupling", "program": "dft", "known_error": "In our tests on three crystals of molecules or rare-gas atoms the refractive index was 6 to 9% too high, partly because their relaxed cells are denser than the measured ones."}, "notes": ["Local fields, which are strong in a molecule or a molecular ion, would lower the index most along its bonds, and can halve the birefringence.", "The onsets rest on HSE06's gap, which is too narrow in such crystals, and leave out excitons, which lower a real edge and so take back much of that error, or reverse it. In our two tests, that gap lay 0.3 and 0.4 eV above the measured edge of absorption.", "Coordinates of k are in the reciprocal axes of the conventional cell.", "The remaining notes are on the crystal's structure and ground state.", "In a crystal of molecules, the gap in r²SCAN+rVV10 was typically 35 to 45% narrower than by G₀W₀ in our tests."], "structure": {"cell": {"a": 17.045, "b": 21.261, "c": 4.669}, "sites": [["S", "16b", 0.0191, 0.1569, 0], ["S", "16b", 0.0717, 0.3167, 0.714], ["Cl", "16b", 0.0162, 0.416, 0.2231], ["Cl", "16b", 0.1162, 0.0011, 0.2139]], "relaxed_in": "r²SCAN+rVV10", "starting_structure": "a measured one from the Crystallography Open Database"}, "values": {"refractive_index_at_long_wavelengths": 2.02, "electronic_permittivity": 4.08, "refractive_index_at_589_nm": 2.11, "refractive_index_at_589_nm_by_polarisation": {"along a": 2.1, "along b": 2.18, "along c": 2.04}, "birefringence_at_long_wavelengths": 0.113, "birefringence_at_589_nm": 0.142, "abbe_number": 15, "onset_of_direct_absorption_at_1_per_μm_eV": 3.82, "onset_above_band_gap_eV": 0.05, "onset_of_direct_absorption_at_10_per_μm_eV": 3.91, "direct_absorption_at_589_nm_per_μm": 0, "efficiency_of_an_ideal_solar_cell_0.5_μm_thick_by_direct_absorption_percent": 0.2}, "ground_state": {"method": "r²SCAN+rVV10", "program": "dft", "energy_above_hull_meV_per_atom": 0, "magnetic_order": "none"}, "notes_on_the_results": {"notes": ["Every transition is moved up by 0.89 eV, which makes the least direct gap 3.82 eV, as in HSE06. The band gap in HSE06 is 3.77 eV, and without phonons nothing is absorbed between the two.", "The transition across r²SCAN+rVV10's least direct gap, at a point near k = (1, 1, 0.16), is weak: its Kane energy 2|p|²/m is 0.14 eV, as a mean over polarisations (0.00 along a, 0.42 along b and 0.00 along c). The first transition at that point whose mean Kane energy is 1 eV or more lies 0.93 eV higher. But absorption is strong just above that gap, so the transition across the least direct gap doesn't describe the edge.", "The polarisations' onsets lie close together: their spread, from where one reaches 1 per μm to where all do, is 0.07 eV.", "Up to 11 eV, the mean ε₂, smoothed by 0.1 eV, has 5 peaks, of which the lowest in energy and the most prominent are 6.6 at 4.4 eV, 4.1 at 6.5 eV, 3.5 at 8.7 eV and 6.4 at 10.0 eV."]}, "run_times": {"this_property": ["HSE06 single point with band energies (16 atoms, 24 k-points, bands at 6 k-points): 29 s on 16 vCPUs (AMD EPYC).", "r²SCAN+rVV10 single point with independent-particle optics (16 atoms, 40 k-points, 129 bands, k·p interpolation between the k-points): 70 s on 4 vCPUs (AMD EPYC).", "r²SCAN+rVV10 single point with independent-particle optics (16 atoms, 40 k-points, 1 k-point for the optics, 34 empty bands): 57 s on 4 vCPUs (AMD EPYC).", "Together these used 16 vCPU-minutes."]}}